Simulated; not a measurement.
{"formula": "V2Ru5Si", "space_group": "Pbam", "property": "Mössbauer parameters", "of": {"nucleus": "99Ru"}, "method": {"name": "r²SCAN", "program": "dft", "known_error": "In our tests its isomer shifts missed 11 measured ones by 0.06 mm/s on average, of a range of 1.9."}, "notes": ["The parameters are for atoms at rest. Velocities are for the γ ray of 89.4 keV. The coupling is eQVzz, for the excited level's tabulated quadrupole moment Q of +231 mb (Stone, IAEA, INDC(NDS)-0833, 2021). A site's number counts its element's sites in the structure's order.", "The isomer shift is against Ru metal, from the density at the nucleus by a straight line that is fitted to the measured shifts of 11 sites. Four of those are complex ions, which we calculated in salts of our own choice. We haven't compared this nucleus's calculated couplings with measured ones."], "values": {"sites": {"Ru1": {"isomer_shift_mm_per_s": -0.13, "quadrupole_coupling_mm_per_s": 0.57, "Vzz_1e21_V_per_m2": 7.4, "asymmetry": 0.01, "Vzz_axis": "at 54° to its shortest bond (to V)"}, "Ru2": {"isomer_shift_mm_per_s": -0.1, "quadrupole_coupling_mm_per_s": -0.25, "Vzz_1e21_V_per_m2": -3.18, "asymmetry": 0.66, "Vzz_axis": "along c"}, "Ru3": {"isomer_shift_mm_per_s": -0.05, "quadrupole_coupling_mm_per_s": 0.33, "Vzz_1e21_V_per_m2": 4.2, "asymmetry": 0.32, "Vzz_axis": "at 52° to its shortest bond (to Si)"}}, "mean_isomer_shift_mm_per_s": -0.09}, "structure": {"cell": {"a": 5.2, "b": 10.006, "c": 4.042}, "sites": [["V", "4g", 0.1498, 0.138, 0], ["Ru", "2b", 0, 0, 0.5], ["Ru", "4g", 0.1732, 0.3904, 0], ["Ru", "4h", 0.1238, 0.7339, 0.5], ["Si", "2d", 0, 0.5, 0.5]], "relaxed_in": "r²SCAN", "starting_structure": "a calculated one from the Alexandria database"}, "ground_state": {"method": "r²SCAN", "program": "dft", "energy_above_hull_meV_per_atom": 0, "magnetic_order": "none"}, "notes_on_the_results": {"notes": ["By Löwdin's projections, Ru1's d orbitals hold 7.35 electrons, and dxy + dx²−y² − (dxz + dyz)/2 − dz² is +0.08, with z along the axis of Vzz; Ru2's d orbitals hold 7.39 electrons, and dxy + dx²−y² − (dxz + dyz)/2 − dz² is −0.01, with z along the axis of Vzz; Ru3's d orbitals hold 7.31 electrons, and dxy + dx²−y² − (dxz + dyz)/2 − dz² is +0.08, with z along the axis of Vzz. These counts move charge from anions to cations, so they compare only between sites with like neighbours, and to about 0.03 electron. A positive imbalance makes Vzz more positive, but uneven p orbitals, which aren't counted, often outweigh it."]}, "run_times": {"this_property": ["r²SCAN single point with electric field gradients, 2 runs (16 atoms): 16 s (448 k-points) and 28 s (864 k-points) on 16 vCPUs (AMD EPYC).", "r²SCAN single point (16 atoms, 448 k-points): 25 s on 16 vCPUs (AMD EPYC).", "Together these used 18 vCPU-minutes."]}}